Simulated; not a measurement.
{"title": "A matched pair for the selective deposition of Ru: Ru(EtCp)₂, with AcOH as the inhibitor, on Mo(110) and on SiOCH", "precursor": "Ru(EtCp)₂ [bis(ethylcyclopentadienyl)ruthenium]", "inhibitor": "AcOH [acetic acid]", "co-reactant": "H₂ [hydrogen]", "series": ["Selective deposition: Ru(EtCp)₂ [bis(ethylcyclopentadienyl)ruthenium], after AcOH [acetic acid], on two surfaces. The first is each member in turn, and the second is methylated amorphous SiO₂ (a model of SiOCH), with 2.8 Si–CH₃ and 1.4 OH per nm²", "Selective deposition: Ru(EtCp)₂ [bis(ethylcyclopentadienyl)ruthenium], after each inhibitor, on two surfaces. The first is bare Mo(110), and the second is methylated amorphous SiO₂ (a model of SiOCH), with 2.8 Si–CH₃ and 1.4 OH per nm²"], "method": "Plane-wave PAW DFT, on periodic slabs. Learned potentials quenched any glass and proposed the poses and paths, and r²SCAN+rVV10 refined the lowest, so it gives the structures, bond lengths and charges. The other functionals' energies are single points on those structures, with hybrids only where the slab has a gap. A lower pose or path may exist, and only a few sorts of first reaction were searched. On a layer those were up to three sorts at what is left of the surface, and one attack on the inhibitor.", "known_errors": "Such calculations failed our test of whether they predict a measured selectivity. A kinetic rule, which we fixed beforehand, turned their energies into a call of growth on one surface, on the other, or with no selectivity. It was right for 22 of 50 published cases (44%), where always saying “no selectivity” is right for 25. Of the 25 selective cases it got 6 and had 3 backwards, and it called 9 of the other 25 selective. Where all the functionals agreed it was right for 19 of 38. On 24 further cases it got 11, as does that same guess. This tests the slabs, the energies and that rule together, and says nothing of any one energy's accuracy. The simpler comparisons of rates that are given here weren't tested themselves, and neither they nor the methods' agreement should be read as a forecast of whether or where a film grows. Each surface is one small, ideal patch, which is taken to stay as it is. A rate is that of the most reactive site that was found, however scarce, so a face with few such sites can seem as reactive as one with many. Steps, grain boundaries, dirt, later reactions, the precursor's decomposition in the gas and the growth of nuclei are left out, so a ratio of first steps' rates isn't a film's selectivity. This method's transition states missed our check against measurements: r²SCAN+rVV10 put 18 of 19, mostly of small molecules on silicon and metals, lower against the gas than experiments do, and was off by 0.38 eV on average (76% of their mean size, or 3.7 decades in a rate at 250 °C), and rev-vdW-DF2 by 0.30 eV (59%). A second check judged r²SCAN+rVV10's mean errors by pass marks that we fixed beforehand. Its measurements are mostly of small molecules, and its desorptions mostly of weakly bound ones, near 200 K. The 55 free-energy barriers to desorption from metals were 22% off, mostly too high, which passes, but is no better than guessing one value for all (rev-vdW-DF2 was 30% off, mostly too low, and misses). Without Au and Ag r²SCAN+rVV10's error is 32%, which would miss. The 31 on bare oxides and graphite were 18% off, which passes (rev-vdW-DF2 was 29% off, and misses). The 20 prefactors of desorption were 1.5 decades off, mostly too high, which only just passes, but is no better than guessing one value for all. The 16 free-energy barriers to a first reaction on metals were 26% off, mostly too low, which misses (rev-vdW-DF2 was 26% off, mostly too low, and misses). The 14 free-energy barriers to a layer's decomposition on metals were 51% off, mostly too high, which misses, and is no better than guessing one value for all (rev-vdW-DF2 was 50% off, and misses). The worst was four times too high, in a perfect layer that left its fragments no free site, and 3 more layers gave no value. The 10 chances that a precursor reacts at a collision were 4.2 decades off, too high in 8, which misses, and is no better than guessing one value for all (rev-vdW-DF2 was 4.0 decades off, too high in 8, and misses). About half of those references are our estimates from the dose that saturates a face, whereas the calculation is for its best site. The 12 chances that H₂ or CH₄ reacts at a collision with a metal were 1.6 decades off, too high in 12, which passes (rev-vdW-DF2 was 1.0 decades off, too high in 10, and passes). The 43 full layers' densities were 27% off, which misses. On metals the outcome was right for 42 of 43 molecules that react on heating, and 18 of 27 that leave whole, which misses. Another 5 of its slowest cases hadn't ended. No rate was checked for a precursor of Mo, Ru or Hf, on a native oxide, or for any precursor on a layer. The SiOCH slab may not be in its lowest form. ", "definitions": "Energies are electronic ones, in eV, with no zero-point term. A binding energy, a top and a reaction energy count from the surface and the molecule apart, and are negative where they lie lower. A reaction's top is its highest saddle, or what stands in for one, and its products may lie higher still. Its barrier is that top above the whole molecule's bound state, as it's given. No barrier was searched between that state and the gas or a path's start, so the desorption barrier is taken as the binding's size. A reaction's values are those of the site where its path was followed, and its product may lie lower at another. A table of the fastest reaction's rates takes each method's own fastest at each temperature. But on a layer each reaction's way in from the gas was followed too, and gives the top where it's the harder step. A layer's loss counts from the intact layer, with any co-reactant apart. It's that of one of the better-held molecules, so a weaker one may go sooner, and the last ones later. A method that has no value for it is given r²SCAN+rVV10's in the fates. Those and the uptakes are a freshly dosed layer's, before any co-reactant. A star marks what is bound to the surface, and ·H a molecule or ligand that has taken up a hydrogen.", "rates": {"about": "Rates are by transition-state theory, from each named method's energies on r²SCAN+rVV10's structures, with a value for each temperature. The spread is the range of the methods' logarithms. rev-vdW-DF2 and optB88-vdW are close kin, so their agreement shows little. Gases are ideal, with their translation, rigid rotation, symmetry number and spin. Calculated vibrations are r²SCAN+rVV10's harmonic ones, of the whole molecule and of the surface's light atoms that it engages. A small imaginary one counts as real, and any under 50 cm⁻¹ is raised to that. Estimated vibrations come from a rule of ours, which turns a gas's rigid motions into soft vibrations and is fitted to calculated ones, so their prefactors are only typical ones. On 919 calculated states, most of them outside that fit, it misses the free energy's thermal part by 12% on average (about 13-fold in a rate at 280 °C), and by far more with bulky ligands, so it's shifted to match a like calculated state where there is one. For a bulky precursor that is bonded or reacting on an insulator's layer, that shift instead comes from fits of ours to how tightly its structure is held, made on about 4,000 calculated states. With each face left out in turn, they miss those states' thermal part by 5% on average (about threefold in a rate at 250 °C). They're less sure in the most crowded states, and at a top that is no saddle. On a conductor's layer the same fits are used, and are less sure, since they were made on insulators. They're corrected there by half of their mean miss on the clean face, for that precursor or else for others. Every site is taken to cover 0.2 nm², to match the calculated one, to ignore its neighbours and to trap each molecule that strikes it while it's empty. Desorption follows from that by detailed balance. “At once” marks a constant over kT/h, about 10¹³ s⁻¹, where this theory fails and no spread is given. A reaction's rate is how fast an unreacted site is converted for good, if that were its only reaction. A product can fall back until its by-product leaves, or until a further step uses it up, which is assumed to take a second. Only the time that a site spends unreacted is counted, so a rate can exceed that step's. A layer's group that leaves as a molecule counts as lost only once it's in the gas. An H atom that splits off an arriving molecule on a metal is assumed not to return. The rate includes the wait for a molecule, so it can't exceed the collisions, and methods that all reach that limit may still differ on the barrier. Tunnelling, other conformers and a weakly bound molecule's free gliding are left out, so the spread isn't the whole error. These are single steps on an ideal face, and not rates of growth.", "celsius": [150, 250, 350], "pressures_Pa": {"precursor": 10, "inhibitor": 100, "co-reactant": 100}}, "surfaces": {"Mo(110)": {"is": "bare Mo(110)", "work_function_eV": {"r²SCAN+rVV10": 4.74}}, "SiOCH": {"is": "methylated amorphous SiO₂ (a model of SiOCH), with 2.8 Si–CH₃ and 1.4 OH per nm²", "note": "This is one patch of 1.5 nm² of one glass, whose sites differ from each other and from other patches'. It has strained small rings, and hollows about 5 Å deep. Its methyls are all on top, where a real low-k film also has them inside, and often pores.", "slab's_band_edges_from_the_vacuum_eV": {"r²SCAN+rVV10": {"highest_filled": -7.73, "lowest_empty": -1.43}, "HSE06-D3(BJ)": {"highest_filled": -8.57, "lowest_empty": -1.24}}}}, "precursor_on_the_clean_surfaces": {"SiOCH": {"cell": "1.45 nm², 109 atoms before the gas, 1×1 k-points and 540 eV", "whole_molecule": {"held_by": "no bond or hydrogen bond, going by distances", "shortest_distances_Å": {"its C to the face's H": 2.1}, "bader_charge_of_the_bound_molecule_e": 0.03, "binding_energy_eV": {"r²SCAN+rVV10": -0.84, "rev-vdW-DF2": -0.77, "optB88-vdW": -1.1, "HSE06-D3(BJ)": -0.97, "ωB97M-V": -0.9, "spread": "0.33 eV (39%)"}, "vibrations": "calculated", "desorption": {"log10_prefactor_per_second_at_250_C": 17.3, "log10_rate_constant_per_second": {"r²SCAN+rVV10": [8.6, 10.3, 11.4], "rev-vdW-DF2": [9.3, 10.9, 11.9], "optB88-vdW": [5.5, 7.8, 9.3], "HSE06-D3(BJ)": [7.0, 9.0, 10.3], "ωB97M-V": [7.8, 9.6, 10.8], "spread": [3.8, 3.1, 2.6]}}}, "fastest_reaction_by_r²SCAN+rVV10_at_250_C": {"equation": "O–H* + Ru(EtCp)₂ → O–Ru(EtCp)* + EtCpH", "doubts": ["Some of these results are doubtful; see the notes after them."], "sort": "exchange of its EtCp with the face's O–H", "lengths_at_its_top_Å": {"O–H, parting": 1.24, "H–C, forming": 1.35, "Ru–O, forming": 2.17}, "reaction_energy_with_the_by_product_in_the_gas_eV": {"r²SCAN+rVV10": 1.98, "rev-vdW-DF2": 1.89, "optB88-vdW": 1.57, "HSE06-D3(BJ)": 1.96, "ωB97M-V": 2.02, "spread": "0.45 eV (23%)"}, "desorption_barrier_of_the_by_product_eV": {"r²SCAN+rVV10": 1.73, "rev-vdW-DF2": 1.62, "optB88-vdW": 1.71, "HSE06-D3(BJ)": 1.57, "ωB97M-V": 1.57, "spread": "0.16 eV (9%)"}, "vibrations": "calculated", "log10_prefactor_per_second_at_250_C": 12.2, "notes_on_the_results": {"doubts": ["A stretch of its way has no located saddle, and a higher one may lie there."]}}, "log10_rate_of_the_fastest_reaction_per_site_per_second": {"r²SCAN+rVV10": [-18.6, -14.5, -11.5], "rev-vdW-DF2": [-17.8, -13.6, -10.9], "optB88-vdW": [-13.9, -10.6, -8.3], "HSE06-D3(BJ)": [-18.7, -14.3, -11.4], "ωB97M-V": [-19.5, -15.1, -12.5], "spread": [5.6, 4.5, 4.2]}}}, "inhibitor_on_the_clean_surfaces": {"Mo(110)": {"cell": "1.12 nm², 64 atoms before the gas, 3×3 k-points and 540 eV", "doubts": ["Some of these results are doubtful; see the notes after them."], "whole_molecule": {"held_by": "1 bond between its C and the face's Mo and 4 bonds between its O and the face's Mo", "shortest_distances_Å": {"its C to the face's Mo": 2.16, "its O to the face's Mo": 2.13}, "its_most_stretched_bond": "C–O, by 20%", "bader_charge_of_the_bound_molecule_e": -1.01, "binding_energy_eV": {"r²SCAN+rVV10": -1.94, "rev-vdW-DF2": -1.69, "optB88-vdW": -1.72, "spread": "0.25 eV (13%)"}, "vibrations": "calculated", "desorption": {"log10_prefactor_per_second_at_250_C": 18.7, "log10_rate_constant_per_second": {"r²SCAN+rVV10": [-4.0, 0.3, 3.3], "rev-vdW-DF2": [-1.0, 2.8, 5.3], "optB88-vdW": [-1.4, 2.5, 5.1], "spread": [3.0, 2.5, 2.0]}}}, "fastest_reaction_by_r²SCAN+rVV10_at_250_C": {"equation": "AcOH → C₂H₃O* + O* + H*, in which further bonds part too", "sort": "scission of its O–H bond", "lengths_at_its_top_Å": {"O–H, parting": 1.26}, "bader_charge_of_the_gas's_atoms_at_its_end_e": -2.68, "barrier_eV": {"r²SCAN+rVV10": 0.53, "rev-vdW-DF2": 0.48, "optB88-vdW": 0.53, "spread": "0.05 eV (9%)"}, "vibrations": "calculated", "log10_prefactor_per_second_at_250_C": 13.1, "notes_on_the_results": {"doubts": ["Bonds other than its own changed too, and the energies include that."]}}, "log10_rate_of_the_fastest_reaction_per_site_per_second": {"r²SCAN+rVV10": [5.5, 5.5, 5.4], "rev-vdW-DF2": [5.5, 5.5, 5.4], "optB88-vdW": [5.5, 5.5, 5.4], "spread": [0.0, 0.0, 0.0]}, "other_reactions": [{"equation": "AcOH → C₂H₃O₂* + H*, by C–H scission", "doubts": ["Some of these results are doubtful; see the notes after them."], "notes_on_the_results": {"doubts": ["Its reaction energy is that of a lower form of the product, to which no way was calculated."]}}], "notes_on_the_results": {"doubts": ["The bound molecule has a bond far longer than in the gas (C–O, by 20%), so it's only loosely called whole."]}}, "SiOCH": {"cell": "1.45 nm², 109 atoms before the gas, 1×1 k-points and 540 eV", "doubts": ["Some of these results are doubtful; see the notes after them."], "whole_molecule": {"held_by": "1 hydrogen bond between its O and the face's H and 1 hydrogen bond between its H and the face's O", "shortest_distances_Å": {"its O to the face's H": 1.76, "its H to the face's O": 1.98}, "bader_charge_of_the_bound_molecule_e": 0.01, "binding_energy_eV": {"r²SCAN+rVV10": -0.85, "rev-vdW-DF2": -0.79, "optB88-vdW": -0.95, "HSE06-D3(BJ)": -0.86, "ωB97M-V": -0.85, "spread": "0.16 eV (19%)"}, "vibrations": "calculated", "desorption": {"log10_prefactor_per_second_at_250_C": 17.1, "log10_rate_constant_per_second": {"r²SCAN+rVV10": [8.2, 9.9, 11.1], "rev-vdW-DF2": [8.9, 10.5, 11.5], "optB88-vdW": [7.0, 8.9, 10.2], "HSE06-D3(BJ)": [8.1, 9.9, 11.0], "ωB97M-V": [8.2, 9.9, 11.1], "spread": [1.9, 1.6, 1.3]}}}, "fastest_reaction_by_r²SCAN+rVV10_at_250_C": {"equation": "OH* + AcOH → OAc* + H₂O", "sort": "condensation of its O–H with the face's O–H group", "lengths_at_its_top_Å": {"O–H, parting": 1.18, "Si–O, parting": 1.8, "H–O, forming": 1.21, "Si–O, forming": 1.83}, "barrier_eV": {"r²SCAN+rVV10": 0.83, "rev-vdW-DF2": 0.84, "optB88-vdW": 0.92, "HSE06-D3(BJ)": 0.91, "ωB97M-V": 0.94, "spread": "0.11 eV (13%)"}, "reaction_energy_with_the_by_product_in_the_gas_eV": {"r²SCAN+rVV10": 0.08, "rev-vdW-DF2": 0.09, "optB88-vdW": 0.02, "HSE06-D3(BJ)": 0.06, "ωB97M-V": 0.04, "spread": "0.07 eV"}, "desorption_barrier_of_the_by_product_eV": {"r²SCAN+rVV10": 0.4, "rev-vdW-DF2": 0.36, "optB88-vdW": 0.4, "HSE06-D3(BJ)": 0.39, "ωB97M-V": 0.37, "spread": "0.04 eV (10%)"}, "vibrations": "calculated", "log10_prefactor_per_second_at_250_C": 11.6}, "log10_rate_of_the_fastest_reaction_per_site_per_second": {"r²SCAN+rVV10": [0.1, 0.1, 0.0], "rev-vdW-DF2": [-0.7, -0.6, -0.5], "optB88-vdW": [0.3, 0.2, 0.2], "HSE06-D3(BJ)": [-0.7, -0.6, -0.5], "ωB97M-V": [-1.2, -1.0, -0.9], "spread": [1.5, 1.2, 1.1]}, "other_reactions": [{"equation": "AcOH → OAc* + H*, by O–H scission, opening one of the face's Si–O bonds", "notes_on_the_results": {"doubts": ["At 250 °C its product mostly falls back."]}}], "notes_on_the_results": {"doubts": ["The search for poses also met a reacted state (AcOH → C₂H₄O₂(CH₃)*, with what it took from the face in brackets) at about -1.0 eV in r²SCAN+rVV10, below the bound molecule and every product on the surface that is given. No path to it is given, so the molecule may be held more firmly than these values and rates suggest."]}}}, "inhibitor_layers": {"Mo(110)": {"form": "a layer of C₂H₃O and O from AcOH, held by C–Mo and O–Mo bonds (AcOH → C₂H₃O* + O* + ½ H₂)", "doubts": ["Some of these results are doubtful; see the notes after them."], "molecules_in_the_cell": 6, "molecules_per_nm2": 3.9, "height_Å": 3.7, "bonds_to_the_face_of_its_largest_fragment": {"C–Mo": {"for_each_molecule": 2.8, "mean_Å": 2.27}, "O–Mo": {"for_each_molecule": 2.7, "mean_Å": 2.21}}, "share_of_the_face_hidden_from_above": 0.85, "widest_opening_from_above_Å": 1.7, "widest_opening_with_one_missing_Å": 2.7, "energy_of_adding_the_first_eV": {"r²SCAN+rVV10": -3.98, "rev-vdW-DF2": -3.7, "optB88-vdW": -3.73, "spread": "0.28 eV (7%)"}, "loss_by_heat": {"equation": "C₂H₃O* → CH₃* + CO*", "doubts": ["An acid's layer on a metal may also decompose by C–O or C–H scission, which wasn't searched, and so may go far sooner than this.", "Some of these results are doubtful; see the notes after them."], "vibrations": "calculated and estimated", "notes_on_the_results": {"doubts": ["By r²SCAN+rVV10 at 250 °C its product mostly falls back, so its rate of crossing is an upper limit on its decomposing by this path.", "In C₂H₃O* → CH₃* + CO* nothing was followed to the gas. Its products lie where the path ended, which may be far above their lowest places. So the molecule may decompose nearly as fast as it crosses that top."]}}, "loss_by_H₂": {"equation": "C₂H₃O* + H₂ → C₂H₄O + H*", "doubts": ["Some of these results are doubtful; see the notes after them."], "note": "In r²SCAN+rVV10 its top is crossed far faster than this, and the rate is set by the escape of what leaves.", "vibrations": "calculated", "notes_on_the_results": {"doubts": ["The layer is crowded, in that its weakest molecule gains 1.1 eV less than a lone one in r²SCAN+rVV10. Any one molecule's loss can relieve that, so a fast loss may only thin the layer."]}}, "notes_on_the_results": {"doubts": ["A lone molecule's first product reacted further as DFT relaxed it, and the layer is of what it became. In a crowded layer that might not happen."]}}, "SiOCH": {"form": "a layer of C₂H₃O₂ from AcOH, held by O–Si bonds, in place of some of the face's OH (AcOH + OH* → C₂H₃O₂* + H₂O)", "doubts": ["Some of these results are doubtful; see the notes after them."], "molecules_in_the_cell": 1, "molecules_per_nm2": 0.7, "height_Å": 2.2, "bonds_to_the_face": {"O–Si": {"for_each_molecule": 1.0, "mean_Å": 1.66}}, "share_of_the_face_hidden_from_above": 0.12, "widest_opening_from_above_Å": 12.2, "face's_protons_left_in_the_cell": {"O–H": 1}, "energy_of_adding_the_first_eV": {"r²SCAN+rVV10": 0.01, "rev-vdW-DF2": 0.06, "optB88-vdW": -0.03, "HSE06-D3(BJ)": 0.01, "ωB97M-V": -0.04, "spread": "0.10 eV"}, "loss_by_H₂": {"equation": "C₂H₃O₂* + H₂ → AcOH + H*", "vibrations": "calculated"}, "notes_on_the_results": {"doubts": ["The layer that we call full hides 12% of the face, not counting the face's own groups, and has an opening 12.2 Å wide. Molecules in another form might fill that."]}}}, "precursor_on_a_full_layer": {"Mo(110)": {"note": "These take the layer as given, though r²SCAN+rVV10 doesn't show it to stay at 250 or 350 °C.", "cell": "1.54 nm², with 130 atoms in the slab and its layer, 2×2 k-points and a cutoff of 540 eV", "whole_molecule": {"held_by": "no bond or hydrogen bond, going by distances", "shortest_distances_Å": {"its H to an inhibitor's O": 2.4}, "height_of_its_Ru_above_the_undisturbed_layer's_highest_heavy_atom_Å": 1.9, "bader_charge_of_the_bound_molecule_e": 0.01, "binding_energy_eV": {"r²SCAN+rVV10": -1.03, "rev-vdW-DF2": -0.88, "optB88-vdW": -1.19, "spread": "0.31 eV (30%)"}, "vibrations": "estimated", "desorption": {"log10_prefactor_per_second_at_250_C": 18.2, "log10_rate_constant_per_second": {"r²SCAN+rVV10": [7.3, 9.4, 10.8], "rev-vdW-DF2": [9.1, 10.9, 12.0], "optB88-vdW": [5.4, 7.9, 9.5], "spread": [3.7, 3.0, 2.5]}}}, "fastest_reaction_by_r²SCAN+rVV10_at_250_C": {"equation": "Ru(EtCp)₂ → C₁₄H₁₇Ru* + H*, by C–H scission", "doubts": ["Some of these results are doubtful; see the notes after them."], "sort": "scission of one of its C–H bonds", "lengths_at_its_top_Å": {"C–H, parting": 1.6}, "barrier_eV": {"r²SCAN+rVV10": 1.75, "rev-vdW-DF2": 1.82, "optB88-vdW": 1.93, "spread": "0.18 eV (10%)"}, "top_eV": {"r²SCAN+rVV10": 0.72, "rev-vdW-DF2": 0.94, "optB88-vdW": 0.75, "spread": "0.22 eV (31%)"}, "reaction_energy_eV": {"r²SCAN+rVV10": -0.19, "rev-vdW-DF2": 0.08, "optB88-vdW": -0.17, "spread": "0.27 eV (142%)"}, "vibrations": "estimated", "log10_prefactor_per_second_at_250_C": 13.1, "notes_on_the_results": {"doubts": ["By r²SCAN+rVV10 at 250 °C its H could return within a second, so its rate holds only if that H is carried off."]}}, "log10_rate_of_the_fastest_reaction_per_site_per_second": {"r²SCAN+rVV10": [-7.8, -6.6, -5.7], "rev-vdW-DF2": [-10.5, -8.7, -7.5], "optB88-vdW": [-8.2, -6.8, -5.9], "spread": [2.7, 2.1, 1.8]}, "other_reactions": [{"equation": "[C₂H₃O]* + Ru(EtCp)₂ → EtCp* + [C₂H₃O]Ru(EtCp)*, where the inhibitor's group is in square brackets", "doubts": ["Some of these results are doubtful; see the notes after them."], "r²SCAN+rVV10": {"top_eV": 2.25, "reaction_energy_eV": 1.32}, "notes_on_the_results": {"doubts": ["At 250 °C its product mostly falls back.", "Its saddle wasn't followed down to the reactants and the products.", "Its product has a C₇H₉ with no bond to the face or the layer. Whether that would stay wasn't calculated.", "The single point of the reaction's top lies 0.11 eV below the run that made its structure, so the two are probably in different electronic states."]}}]}, "SiOCH": {"cell": "1.45 nm², with 114 atoms in the slab and its layer, 1×1 k-points and a cutoff of 540 eV", "whole_molecule": {"held_by": "no bond or hydrogen bond, going by distances", "shortest_distances_Å": {"its H to the face's O": 2.48}, "height_of_its_Ru_above_the_undisturbed_layer's_highest_heavy_atom_Å": 1.3, "bader_charge_of_the_bound_molecule_e": 0.02, "binding_energy_eV": {"r²SCAN+rVV10": -0.69, "rev-vdW-DF2": -0.62, "optB88-vdW": -0.95, "HSE06-D3(BJ)": -0.8, "ωB97M-V": -0.79, "spread": "0.33 eV (48%)"}, "vibrations": "estimated", "desorption": {"log10_prefactor_per_second_at_250_C": 18.2, "log10_rate_constant_per_second": {"r²SCAN+rVV10": [11.4, 12.7, "at once"], "rev-vdW-DF2": [12.2, "at once", "at once"], "optB88-vdW": [8.3, 10.2, 11.5], "HSE06-D3(BJ)": [10.0, 11.6, 12.7], "ωB97M-V": [10.2, 11.7, 12.8], "spread": [3.9, null, null]}}}, "fastest_reaction_by_r²SCAN+rVV10_at_250_C": {"equation": "O–H* + Ru(EtCp)₂ → O–Ru(EtCp)* + EtCpH", "sort": "exchange of its EtCp with the face's O–H", "lengths_at_its_top_Å": {"O–H, parting": 1.24, "H–C, forming": 1.36, "Ru–O, forming": 2.15}, "barrier_eV": {"r²SCAN+rVV10": 2.41, "rev-vdW-DF2": 2.36, "optB88-vdW": 2.24, "HSE06-D3(BJ)": 2.63, "ωB97M-V": 2.75, "spread": "0.51 eV (21%)"}, "top_eV": {"r²SCAN+rVV10": 1.72, "rev-vdW-DF2": 1.74, "optB88-vdW": 1.29, "HSE06-D3(BJ)": 1.83, "ωB97M-V": 1.96, "spread": "0.67 eV (39%)"}, "reaction_energy_with_the_by_product_in_the_gas_eV": {"r²SCAN+rVV10": 2.5, "rev-vdW-DF2": 2.48, "optB88-vdW": 2.11, "HSE06-D3(BJ)": 2.48, "ωB97M-V": 2.49, "spread": "0.39 eV (16%)"}, "desorption_barrier_of_the_by_product_eV": {"r²SCAN+rVV10": 1.55, "rev-vdW-DF2": 1.48, "optB88-vdW": 1.63, "HSE06-D3(BJ)": 1.36, "ωB97M-V": 1.36, "spread": "0.27 eV (17%)"}, "vibrations": "estimated", "log10_prefactor_per_second_at_250_C": 13.0}, "log10_rate_of_the_fastest_reaction_per_site_per_second": {"r²SCAN+rVV10": [-25.5, -19.9, -16.1], "rev-vdW-DF2": [-25.3, -19.7, -16.0], "optB88-vdW": [-20.8, -16.1, -13.0], "HSE06-D3(BJ)": [-25.3, -19.7, -16.2], "ωB97M-V": [-25.5, -20.2, -16.9], "spread": [4.7, 4.1, 3.9]}}}, "precursor_on_a_layer_with_one_molecule_missing": {"Mo(110)": {"note": "These take the layer as given, though r²SCAN+rVV10 doesn't show it to stay at 250 or 350 °C.", "cell": "1.54 nm², with 123 atoms in the slab and its layer, 2×2 k-points and a cutoff of 540 eV", "doubts": ["Some of these results are doubtful; see the notes after them."], "not_searched": ["No further reaction was searched, since in the learned potential the precursor reacts freely with the face itself."], "whole_molecule": {"held_by": "no bond or hydrogen bond, going by distances", "shortest_distances_Å": {"its H to the face's Mo": 3.04}, "height_of_its_Ru_above_the_undisturbed_layer's_highest_heavy_atom_Å": 2.4, "bader_charge_of_the_bound_molecule_e": 0.0, "binding_energy_eV": {"r²SCAN+rVV10": -1.06, "rev-vdW-DF2": -0.92, "optB88-vdW": -1.24, "spread": "0.32 eV (30%)"}, "vibrations": "estimated", "desorption": {"log10_prefactor_per_second_at_250_C": 18.2, "log10_rate_constant_per_second": {"r²SCAN+rVV10": [6.9, 9.1, 10.6], "rev-vdW-DF2": [8.7, 10.5, 11.7], "optB88-vdW": [4.8, 7.4, 9.1], "spread": [3.9, 3.1, 2.6]}}}, "fastest_reaction_by_r²SCAN+rVV10_at_250_C": {"equation": "Ru(EtCp)₂ → C₁₄H₁₇Ru* + H*, by C–H scission", "doubts": ["Some of these results are doubtful; see the notes after them."], "sort": "scission of one of its C–H bonds", "lengths_at_its_top_Å": {"C–H, parting": 1.62}, "barrier_eV": {"r²SCAN+rVV10": 1.03, "rev-vdW-DF2": 1.07, "optB88-vdW": 1.19, "spread": "0.16 eV (16%)"}, "top_eV": {"r²SCAN+rVV10": -0.03, "rev-vdW-DF2": 0.16, "optB88-vdW": -0.04, "spread": "0.20 eV"}, "reaction_energy_eV": {"r²SCAN+rVV10": -0.38, "rev-vdW-DF2": -0.16, "optB88-vdW": -0.4, "spread": "0.24 eV (63%)"}, "vibrations": "estimated", "log10_prefactor_per_second_at_250_C": 13.3, "notes_on_the_results": {"doubts": ["By r²SCAN+rVV10 at 250 °C its H could return within a second, so its rate holds only if that H is carried off.", "The search took the layer to a lower form. Relaxed alone in r²SCAN+rVV10, it lies 0.14 eV lower for the reaction's top, and that energy counts from it. No barrier to the layer's change was calculated."]}}, "log10_rate_of_the_fastest_reaction_per_site_per_second": {"r²SCAN+rVV10": [1.2, 0.8, 0.5], "rev-vdW-DF2": [-1.0, -1.0, -1.0], "optB88-vdW": [1.3, 0.9, 0.6], "spread": [2.3, 1.9, 1.6]}, "notes_on_the_results": {"doubts": ["The search took the layer to a lower form. Relaxed alone in r²SCAN+rVV10, it lies 0.14 eV lower for the bound precursor, and that energy counts from it. No barrier to the layer's change was calculated."]}}, "SiOCH": "The cell holds one molecule, so this is the clean surface."}, "run_times": {"about": "Measured hours of all the calculations that this pair draws on, most of which other records share. A card is a GPU.", "programs": ["dft", "dft", "PET-MAD-S 1.6.0", "simple-dftd3 1.7"], "r²SCAN+rVV10": {"core_hours": 1561.78, "card_hours": 0.47}, "rev-vdW-DF2": {"core_hours": 197.02}, "optB88-vdW": {"core_hours": 185.85}, "HSE06-D3(BJ)": {"core_hours": 1.26, "card_hours": 0.15}, "ωB97M-V": {"core_hours": 6.27, "card_hours": 0.33}, "searches, and other runs": {"core_hours": 520.57, "card_hours": 0.26}}}